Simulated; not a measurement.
{"formula": "C12H8AgN3O3S", "space_group": "P-1", "property": "spin–orbit splittings at the band edges", "method": {"name": "r²SCAN with spin–orbit coupling", "program": "dft", "known_error": "In our tests on 11 semiconductors with no atom heavier than tellurium, r²SCAN's split-off energies were typically 5% under the measured ones (in Carrier and Wei, arXiv:cond-mat/0403409), while its gaps are usually too narrow, and its spin splittings have had only one test against measurement (Sakano et al., arXiv:1205.3005)."}, "notes": ["The bands, and so the gap, were made self-consistent with spin–orbit coupling, with no atom moved.", "The crystal has an inversion, which with time reversal keeps every level twofold, so no band's spins are split.", "Coordinates of k are in the reciprocal axes of the conventional cell.", "The remaining notes are on the crystal's structure and ground state.", "r²SCAN+rVV10 puts Cu's and Ag's filled d levels too high, so such a compound's gap is typically 0.6 to 1.1 eV too narrow, and can close."], "values": {"r²SCAN_gap_without_the_coupling_eV": 2.14, "r²SCAN_gap_with_the_coupling_eV": 2.12, "valence_top_at": "zone-boundary point k = (0.5, −0.5, 0)", "conduction_bottom_at": "zone-boundary point k = (0, 0.5, 0)", "valence_spin_splitting_meV": 0, "valence_spin_splitting_coefficient_α_eV_Å": 0, "conduction_spin_splitting_meV": 0, "conduction_spin_splitting_coefficient_α_eV_Å": 0}, "structure": {"cell": {"a": 8.37, "b": 8.78, "c": 9.362, "alpha": 102.97, "beta": 113.65, "gamma": 101.59}, "sites": [["Ag", "2i", 0.17, 0.3468, 0.3688], ["C", "2i", 0.0653, 0.8172, 0.0141], ["C", "2i", 0.1073, 0.8194, 0.1764], ["C", "2i", 0.1759, 0.3935, 0.0445], ["C", "2i", 0.181, 0.9348, 0.9884], ["C", "2i", 0.2605, 0.9387, 0.3144], ["C", "2i", 0.3198, 0.2205, 0.6667], ["C", "2i", 0.3325, 0.0538, 0.126], ["C", "2i", 0.3517, 0.5275, 0.1399], ["C", "2i", 0.3711, 0.0567, 0.2872], ["C", "2i", 0.3982, 0.6524, 0.0792], ["C", "2i", 0.4366, 0.2199, 0.8214], ["C", "2i", 0.4809, 0.5333, 0.2941], ["O", "2i", 0.1079, 0.8182, 0.5679], ["O", "2i", 0.1432, 0.6201, 0.6691], ["O", "2i", 0.2487, 0.6566, 0.4969], ["N", "2i", 0.0945, 0.3054, 0.1077], ["N", "2i", 0.1671, 0.6985, 0.5785], ["N", "2i", 0.3592, 0.3435, 0.6112], ["H", "2i", 0.1484, 0.9306, 0.8625], ["H", "2i", 0.1899, 0.1219, 0.5858], ["H", "2i", 0.2893, 0.9379, 0.4375], ["H", "2i", 0.3048, 0.6509, 0.9578], ["H", "2i", 0.4237, 0.1487, 0.111], ["H", "2i", 0.3975, 0.1179, 0.8605], ["H", "2i", 0.4569, 0.4337, 0.3417], ["H", "2i", 0.4905, 0.1524, 0.3918], ["S", "2i", 0.0588, 0.3379, 0.83]], "relaxed_in": "r²SCAN+rVV10", "starting_structure": "a measured one from the Crystallography Open Database"}, "ground_state": {"method": "r²SCAN+rVV10", "program": "dft", "energy_above_hull_meV_per_atom": 382, "magnetic_order": "none"}, "notes_on_the_results": {"notes": ["Without the coupling, neither edge is a threefold level that lies clear of the other bands, so no split-off energy is given.", "The remaining notes are on the crystal's structure and ground state.", "Its volume ends 5% smaller than in the measured structure from which it began. The calculation leaves out thermal and zero-point expansion."]}, "run_times": {"this_property": ["r²SCAN single point, 2 runs (56 atoms): 10 s (18 k-points) and 29 s (80 k-points) on 16 vCPUs (AMD EPYC).", "r²SCAN single point with band energies, 3 runs (56 atoms, 18 k-points): from 13 s (bands at 15 k-points) to 27 s (bands at 97 k-points) on 16 vCPUs (AMD EPYC), summing to 66 s.", "r²SCAN+SOC single point with band energies (56 atoms, 18 k-points, with a search for the band edges over many further k-points): 34 s on 16 vCPUs (AMD EPYC).", "Together these used 37 vCPU-minutes."]}}